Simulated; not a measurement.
{"formula": "EuVO4", "space_group": "I4_1/amd", "property": "cell", "units": {"volume": "Å³ per atom", "a": "Å", "c": "Å"}, "notes": ["A calculated cell leaves out zero-point and thermal expansion, unless its method names them.", "The starting structure is a calculated one from the Materials Project, with 12 atoms in the primitive cell.", "The ground states with a U are in PBE+U (U = 2.4 eV on V).", "Each ground state has the lowest of a few collinear magnetic orders, which needn't be the real crystal's.", "A method without structure_from relaxed the crystal itself. Its time sums all of its runs on this crystal, with any search of magnetic orders. A method with structure_from starts from that ground state, whose runs its time leaves out, and so does one with relaxed_again_from, which then relaxes the crystal by its own method. Runs on elements and free atoms, which many crystals share, are mostly left out too. Machines differ, so like runs' times can differ severalfold. K-points are counted before symmetry."], "notes_on_several_methods": [{"methods": ["LDA", "AM05", "BLYP", "PBE", "PBEsol", "revPBE", "RPBE", "BEEF-vdW", "optB86b-vdW", "optB88-vdW", "PBE+D3", "rev-vdW-DF2", "revPBE+D3", "rVV10", "vdW-DF-cx", "vdW-DF2", "vdW-DF3-opt2"], "note": "The ground state's runs didn't search the filling of the open d or f shell, so a state of lower energy, perhaps with a gap, may have been missed."}, {"methods": ["r²SCAN", "r²SCAN+D3", "r²SCAN+D4", "r²SCAN+rVV10"], "note": "r²SCAN puts Eu's filled 4f levels too high, which narrows the gap of a compound of divalent Eu or closes it, and its volume can be 5% too small. It also binds trivalent Eu too weakly, by about 0.6 eV for each Eu atom beyond its usual error, in our test against measurement."}], "calculated": {"the local density approximation": [{"method": "LDA", "program": "our DFT code", "values": {"volume": 13.32, "a": 7.145, "c": 6.261}, "magnetic_order": "ferromagnetic", "vCPU_hours": 1.5, "longest_run": "Our DFT code, LDA relaxation (12 atoms, 256 k-points, spin-polarised, 9 steps): 54 s on 16 vCPUs (Intel Xeon)"}], "GGAs": [{"method": "AM05", "program": "VASP 6.6.1", "values": {"volume": 13.92, "a": 7.262, "c": 6.334}, "magnetic_order": "ferromagnetic"}, {"method": "BLYP", "program": "our DFT code", "values": {"volume": 14.85, "a": 7.411, "c": 6.488}, "magnetic_order": "ferromagnetic", "vCPU_hours": 4.5, "longest_run": "Our DFT code, BLYP relaxation (48 atoms, 60 k-points, spin-polarised, 7 steps): 6.8 min on 16 vCPUs (Intel Xeon)"}, {"method": "PBE", "program": "VASP 6.6.1", "values": {"volume": 14.42, "a": 7.346, "c": 6.414}, "magnetic_order": "ferromagnetic"}, {"method": "PBE", "program": "our DFT code", "values": {"volume": 14.39, "a": 7.339, "c": 6.412}, "magnetic_order": "ferromagnetic", "vCPU_hours": 2.4, "longest_run": "Our DFT code, PBE single point with band energies (12 atoms, 8×8×8 k-mesh, bands at 9 k-points, spin-polarised): 1.7 min on 4 vCPUs (Intel Xeon)"}, {"method": "PBEsol", "program": "our DFT code", "notes": ["PBEsol puts Eu's filled 4f levels too high, which narrows the gap of a compound of divalent Eu or closes it, and its volume can be 10% too small."], "values": {"volume": 13.78, "a": 7.233, "c": 6.322}, "magnetic_order": "ferromagnetic", "vCPU_hours": 2.4, "longest_run": "Our DFT code, PBEsol relaxation (12 atoms, 6×6×6 k-mesh, spin-polarised, 7 steps): 78 s on 16 vCPUs (Intel Xeon)"}, {"method": "PBEsol", "program": "VASP 6.6.1", "values": {"volume": 13.79, "a": 7.235, "c": 6.324}, "magnetic_order": "ferromagnetic"}, {"method": "revPBE", "program": "our DFT code", "values": {"volume": 14.79, "a": 7.416, "c": 6.456}, "magnetic_order": "ferromagnetic", "vCPU_hours": 1.8, "longest_run": "Our DFT code, revPBE single point (12 atoms, 8×8×8 k-mesh, spin-polarised): 69 s on 4 vCPUs (Intel Xeon)"}, {"method": "RPBE", "program": "our DFT code", "values": {"volume": 14.94, "a": 7.442, "c": 6.475}, "magnetic_order": "ferromagnetic", "vCPU_hours": 2.1, "longest_run": "Our DFT code, RPBE single point (24 atoms, 256 k-points, spin-polarised): 92 s on 16 vCPUs (Intel Xeon)"}], "GGAs with dispersion forces": [{"method": "BEEF-vdW", "program": "VASP 6.6.1", "values": {"volume": 14.84, "a": 7.406, "c": 6.493}, "magnetic_order": "ferromagnetic"}, {"method": "optB86b-vdW", "program": "VASP 6.6.1", "values": {"volume": 14.07, "a": 7.271, "c": 6.387}, "magnetic_order": "ferromagnetic"}, {"method": "optB88-vdW", "program": "VASP 6.6.1", "values": {"volume": 14.22, "a": 7.292, "c": 6.418}, "magnetic_order": "ferromagnetic"}, {"method": "PBE+D3", "program": "our DFT code", "values": {"volume": 14.07, "a": 7.273, "c": 6.386}, "magnetic_order": "ferromagnetic", "vCPU_hours": 2.7, "longest_run": "Our DFT code, PBE+D3 single point (12 atoms, 8×8×8 k-mesh, spin-polarised): 1.7 min on 4 vCPUs (Intel Xeon)"}, {"method": "rev-vdW-DF2", "program": "VASP 6.6.1", "values": {"volume": 14.11, "a": 7.28, "c": 6.391}, "magnetic_order": "ferromagnetic"}, {"method": "revPBE+D3", "program": "our DFT code", "values": {"volume": 14.15, "a": 7.281, "c": 6.406}, "magnetic_order": "ferromagnetic", "vCPU_hours": 2.7, "longest_run": "Our DFT code, revPBE+D3 relaxation (48 atoms, 60 k-points, spin-polarised, 7 steps): 93 s on 16 vCPUs (Intel Xeon)"}, {"method": "rVV10", "program": "VASP 6.6.1", "values": {"volume": 14.4, "a": 7.317, "c": 6.453}, "magnetic_order": "ferromagnetic"}, {"method": "vdW-DF-cx", "program": "VASP 6.6.1", "values": {"volume": 13.95, "a": 7.254, "c": 6.361}, "magnetic_order": "ferromagnetic"}, {"method": "vdW-DF2", "program": "VASP 6.6.1", "values": {"volume": 15.07, "a": 7.423, "c": 6.563}, "magnetic_order": "ferromagnetic"}, {"method": "vdW-DF3-opt2", "program": "VASP 6.6.1", "values": {"volume": 14.05, "a": 7.267, "c": 6.384}, "magnetic_order": "ferromagnetic"}], "meta-GGAs": [{"method": "r²SCAN", "program": "our DFT code", "values": {"volume": 13.92, "a": 7.247, "c": 6.36}, "magnetic_order": "ferromagnetic, undecided", "vCPU_hours": 2.9, "longest_run": "Our DFT code, r²SCAN single point (24 atoms, 48 k-points, spin-polarised, light settings): 3.0 min on 4 vCPUs (Intel Xeon)"}, {"method": "r²SCAN", "program": "VASP 6.6.1", "values": {"volume": 13.93, "a": 7.25, "c": 6.36}, "magnetic_order": "ferromagnetic, undecided"}, {"method": "r²SCAN", "program": "ABINIT 10.8.3", "values": {"volume": 14.06, "a": 7.256, "c": 6.411}, "magnetic_order": "antiferromagnetic"}, {"method": "r²SCAN+D3", "program": "our DFT code", "values": {"volume": 13.8, "a": 7.223, "c": 6.349}, "magnetic_order": "ferromagnetic, undecided", "vCPU_hours": 4.0, "longest_run": "Our DFT code, r²SCAN+D3 relaxation (24 atoms, 63 k-points, spin-polarised, 8 steps): 3.5 min on 16 vCPUs (Intel Xeon)"}, {"method": "r²SCAN+D4", "program": "our DFT code", "values": {"volume": 13.82, "a": 7.226, "c": 6.352}, "magnetic_order": "ferromagnetic, undecided", "vCPU_hours": 3.2, "longest_run": "Our DFT code, r²SCAN+D4 single point (24 atoms, 54 k-points, spin-polarised, light settings): 4.0 min on 4 vCPUs (Intel Xeon)"}, {"method": "r²SCAN+rVV10", "program": "our DFT code", "values": {"volume": 13.77, "a": 7.216, "c": 6.349}, "magnetic_order": "ferromagnetic, undecided", "vCPU_hours": 4.1, "longest_run": "Our DFT code, r²SCAN+rVV10 relaxation (24 atoms, 63 k-points, spin-polarised, 8 steps): 3.4 min on 16 vCPUs (Intel Xeon)"}], "functionals with a Hubbard U": [{"method": "PBE+U", "program": "our DFT code", "values": {"volume": 14.41, "a": 7.338, "c": 6.423}, "magnetic_order": "ferromagnetic", "vCPU_hours": 3.1, "longest_run": "Our DFT code, PBE+U single point (24 atoms, 48 k-points, spin-polarised, light settings): 3.2 min on 4 vCPUs (Intel Xeon)"}], "hybrid functionals": [{"method": "B3LYP", "program": "our DFT code", "values": {"volume": 14.22, "a": 7.302, "c": 6.402}, "magnetic_order": "ferromagnetic, undecided", "vCPU_hours": 5.1, "longest_run": "Our DFT code, r²SCAN single point (24 atoms, 48 k-points, spin-polarised, light settings): 3.0 min on 4 vCPUs (Intel Xeon)"}, {"method": "HSE06", "program": "our DFT code", "values": {"volume": 13.86, "a": 7.244, "c": 6.34}, "magnetic_order": "ferromagnetic, undecided", "vCPU_hours": 5.2, "longest_run": "Our DFT code, r²SCAN single point (24 atoms, 48 k-points, spin-polarised, light settings): 3.0 min on 4 vCPUs (Intel Xeon)"}, {"method": "HSE06+D3", "program": "our DFT code", "values": {"volume": 13.56, "a": 7.18, "c": 6.311}, "magnetic_order": "ferromagnetic, undecided", "vCPU_hours": 6.2, "longest_run": "Our DFT code, r²SCAN+rVV10 relaxation (24 atoms, 63 k-points, spin-polarised, 8 steps): 3.4 min on 16 vCPUs (Intel Xeon)"}, {"method": "HSEsol", "program": "our DFT code", "values": {"volume": 13.51, "a": 7.179, "c": 6.29}, "magnetic_order": "ferromagnetic, undecided", "vCPU_hours": 9.9, "longest_run": "Our DFT code, HSEsol relaxation (12 atoms, 45 k-points, spin-polarised, 6 steps): 7.3 min on 16 vCPUs (Intel Xeon)"}, {"method": "PBE0", "program": "our DFT code", "values": {"volume": 13.86, "a": 7.243, "c": 6.34}, "magnetic_order": "ferromagnetic, undecided", "vCPU_hours": 4.7, "longest_run": "Our DFT code, r²SCAN single point (24 atoms, 48 k-points, spin-polarised, light settings): 3.0 min on 4 vCPUs (Intel Xeon)"}, {"method": "r²SCAN0", "program": "our DFT code", "values": {"volume": 13.7, "a": 7.208, "c": 6.331}, "magnetic_order": "ferromagnetic, undecided", "vCPU_hours": 6.2, "longest_run": "Our DFT code, r²SCAN0 single point (12 atoms, 45 k-points, spin-polarised): 3.8 min on 16 vCPUs (Intel Xeon)"}, {"method": "r²SCANh", "program": "our DFT code", "values": {"volume": 13.81, "a": 7.227, "c": 6.346}, "magnetic_order": "ferromagnetic, undecided", "vCPU_hours": 5.1, "longest_run": "Our DFT code, r²SCAN single point (24 atoms, 48 k-points, spin-polarised, light settings): 3.0 min on 4 vCPUs (Intel Xeon)"}]}, "without_a_value": [{"methods": ["SCAN in VASP"], "why": "Our set-up doesn't run it."}, {"methods": ["revTPSS in VASP"], "why": "Our set-up doesn't run it."}, {"methods": ["MS2 in VASP"], "why": "Our set-up doesn't run it."}, {"methods": ["r²SCAN-L in VASP"], "why": "Our set-up doesn't run it."}, {"methods": ["OFR2 in VASP"], "why": "Our set-up doesn't run it."}]}